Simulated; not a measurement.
{"formula": "W2Rh5Pt5", "space_group": "C2/m", "property": "orbital make-up of the electronic states", "method": {"name": "r²SCAN, with Löwdin's projections of the states", "program": "our DFT code", "known_error": "In our tests on 61 crystals, our DFT code and VASP agreed within 0.05 eV on a centre and 1 point on a share nine times in ten, but another choice of orbitals often changes a share by 10 to 60% of itself, and typically moves a centre by 0.1 eV, or by 0.3 for an early metal's d and 0.7 for a metal's p."}, "notes": ["Our DFT code projects the states on free atoms' orbitals, made orthogonal by Löwdin's method, and our own script averages over energy, so counts and shares are approximate.", "A shell's centre is the mean energy of the middle 80% of its filled states, over all its element's atoms, and its marks are the means around their 10% and 90% points. Its count includes its share of the bonds, so a formally empty shell has one too.", "Energies are from the Fermi level, and states are counted down to −12 eV, or −17 for W 5d. A shell may have gaps between its marks, so its centre is a mean and needn't be a level. Weight in a distant band can pull a mark far out, and the centre too.", "Densities of states are of both spins, and are converged to about 5%, except beside narrow peaks and in dips. Those at the Fermi level are averaged over about 0.1 eV, so beside a steep edge they take in its tail.", "The rest of the states lies in shells that aren't named, such as most elements' outer s, or in no orbital, as between the atoms. Most metals' empty p shells aren't projected on, so their neighbours' counts and shares take in part of that weight.", "These states are calculated without spin–orbit coupling, which would split Pt 5d and W 5d."], "structure": {"cell": {"a": 11.564, "b": 3.874, "c": 8.697, "beta": 115.8}, "sites": [["W", "4i", 0.0881, 0, 0.7513], ["Rh", "2a", 0, 0, 0], ["Rh", "4i", 0.1629, 0, 0.4982], ["Rh", "4i", 0.2609, 0, 0.256], ["Pt", "2d", 0, 0.5, 0.5], ["Pt", "4i", 0.3342, 0, 0.999], ["Pt", "4i", 0.4201, 0, 0.7488]], "relaxed_in": "r²SCAN", "starting_structure": "a calculated one from the Alexandria database"}, "values": {"filled_shells": {"W 5d": {"electrons_per_atom": 4.7, "centre_eV": -3.82, "lower_mark_eV": -6.6, "upper_mark_eV": -1.0}, "Rh 4d": {"electrons_per_atom": 8.2, "centre_eV": -2.93, "lower_mark_eV": -5.8, "upper_mark_eV": -0.7}, "Pt 5d": {"electrons_per_atom": 8.8, "centre_eV": -4.17, "lower_mark_eV": -6.4, "upper_mark_eV": -1.3}}, "states_at_the_fermi_level_per_eV_per_atom": 0.79, "mean_states_per_eV_per_atom_in_ranges_from_the_fermi_level": {"−1.5 to 0 eV": 0.96, "−0.3 to 0 eV": 0.82, "0 to 0.3 eV": 0.86, "0 to 1.5 eV": 0.86}, "shares_at_the_fermi_level_percent": {"Rh 4d": 52, "Pt 5d": 30, "W 5d": 10, "the rest": 7}, "states_at_the_fermi_level_per_eV_per_atom_of_its_element": {"W 5d": 0.49, "Rh 4d": 0.98, "Pt 5d": 0.57}}, "ground_state": {"method": "r²SCAN", "program": "our DFT code", "energy_above_hull_meV_per_atom": 12, "magnetic_order": "none"}, "notes_on_the_results": {"notes": ["Within 1.5 eV of the Fermi level the density of states, per eV and atom and averaged over about 0.1 eV, is highest (1.24) at −1.30 eV. Within 1.5 eV of the Fermi level it is lowest (0.68) at +0.70 eV."]}, "run_times": {"this_property": ["Our DFT code, r²SCAN single point with density of states (12 atoms, 10×10×10 k-mesh, 19×19×19 k-mesh for the density of states): 7.0 min on 16 vCPUs (AMD EPYC)."]}}